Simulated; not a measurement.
{"formula": "GaTaO4", "space_group": "Pnc2", "property": "effective masses", "method": {"name": "r²SCAN without spin–orbit coupling or phonons, as the bare bands' conductivity masses, averaged over each edge's carriers at 300 K", "program": "The DFT code and BoltzTraP2 26.3.1", "known_error": "In our tests against HSE06 with spin–orbit coupling, r²SCAN's mean masses were 8% off for the electrons of 12 semiconductors and 13% off for the holes of nine, which were mostly too light."}, "notes": ["A carrier's mass is the harmonic mean over directions.", "The distance to the next band is the least at one k-point, among the states within 0.1 eV of the edge.", "Spin–orbit coupling on its heavy atoms can change the masses markedly.", "Coordinates of k are in the reciprocal axes of the conventional cell.", "The remaining notes are on the crystal's structure and ground state.", "In a wide-gap oxide of Ti, V, Nb, Ta, Mo or W, the gap in r²SCAN is typically 0 to 15% below the measured edge of absorption, by our tests."], "caution": "The crystal's structure or ground state is in some doubt; see the notes after the results.", "values": {"electron_mass_mₑ": 1.4, "electron_masses_by_direction_mₑ": {"along a": 0.76, "along c": 1.7, "along b": 4.7}, "electron_density_of_states_mass_mₑ": 1.9, "effective_density_of_conduction_states_at_300_K_per_cm3": 6.4e+19, "conduction_bottom_at": "zone-boundary point k = (0.5, 0, 0)", "distance_to_the_next_conduction_band_eV": 0.36, "hole_mass_mₑ": 2.3, "hole_masses_by_direction_mₑ": {"along c": 0.98, "along a": 5.7, "along b": 9.9}, "hole_density_of_states_mass_mₑ": 5.7, "effective_density_of_valence_states_at_300_K_per_cm3": 3.4e+20, "valence_top_at": "Γ", "distance_to_the_next_valence_band_eV": 0.19}, "structure": {"cell": {"a": 4.935, "b": 4.637, "c": 5.575}, "sites": [["Ga", "2a", 0, 0, 0], ["Ta", "2b", 0.5, 0, 0.3548], ["O", "4c", 0.1776, 0.2294, 0.2796], ["O", "4c", 0.3289, 0.7246, 0.5561]], "relaxed_in": "r²SCAN", "starting_structure": "a calculated one from the Materials Project"}, "ground_state": {"method": "r²SCAN", "program": "dft", "energy_above_hull_meV_per_atom": 27, "magnetic_order": "none"}, "notes_on_the_results": {"notes": ["The remaining notes are on the crystal's structure and ground state.", "The crystal lies 27 meV per atom above another structure of this formula, one built by analogy with a form of InTaO₄, in space group P2/c."]}, "run_times": {"this_property": ["r²SCAN single point with band energies, 2 runs (12 atoms, 72 k-points): 10 s (bands at 1 k-point) and 21 s (bands at 84 k-points) on 4 vCPUs (AMD EPYC).", "r²SCAN single point with band energies, 4 runs (12 atoms, 72 k-points): from 10 s (bands at 253 k-points) to 16 s (bands at 320 k-points) on 16 vCPUs (AMD EPYC), summing to 51 s.", "BoltzTraP2, band interpolation and Boltzmann transport (12 atoms, 6 bands, 586 irreducible k-points): 8 s on 4 vCPUs (AMD EPYC).", "Together these used 16 vCPU-minutes."]}}